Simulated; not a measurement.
{"formula": "Na5LiBr6", "space_group": "C2/m", "property": "orbital make-up of the electronic states", "method": {"name": "r²SCAN+rVV10, with Löwdin's projections of the states", "program": "our DFT code", "known_error": "In our tests on 61 crystals, our DFT code and VASP agreed within 0.05 eV on a centre and 1 point on a share nine times in ten, but another choice of orbitals often changes a share by 10 to 60% of itself, and typically moves a centre by 0.1 eV, or by 0.3 for an early metal's d and 0.7 for a metal's p."}, "notes": ["Our DFT code projects the states on free atoms' orbitals, made orthogonal by Löwdin's method, and our own script averages over energy, so counts and shares are approximate.", "A shell's centre is the mean energy of the middle 80% of its filled states, over all its element's atoms, and its marks are the means around their 10% and 90% points. Its count includes its share of the bonds, so a formally empty shell has one too.", "Energies are from the valence-band top, and states are counted down to −17 eV. A shell may have gaps between its marks, so its centre is a mean and needn't be a level. Weight in a distant band can pull a mark far out, and the centre too.", "The shares of the highest filled and the lowest empty state are means over any states that are degenerate with them. Those within 0.3 eV can differ, since a flatter band nearby can outweigh that state.", "These states are calculated without spin–orbit coupling, which would split Br 4p.", "The remaining notes are on the crystal's structure and ground state.", "The gap of a halide in r²SCAN+rVV10 is typically 25 to 35% too narrow, by our tests."], "caution": "Some of these results are doubtful; see the notes after them.", "structure": {"cell": {"a": 7.138, "b": 12.368, "c": 7.134, "beta": 109.47}, "sites": [["Na", "2a", 0, 0, 0], ["Na", "4g", 0, 0.3315, 0], ["Na", "4h", 0, 0.1664, 0.5], ["Li", "2d", 0, 0.5, 0.5], ["Br", "4i", 0.2593, 0, 0.7415], ["Br", "8j", 0.2429, 0.3385, 0.7444]], "relaxed_in": "r²SCAN+rVV10", "starting_structure": "a calculated one from the Alexandria database"}, "values": {"filled_shells": {"Br 4p": {"electrons_per_atom": 5.7, "centre_eV": -0.97, "lower_mark_eV": -1.9, "upper_mark_eV": -0.3}}, "shares_within_0.3_eV_of_the_valence_band_top_percent": {"Br 4p": 99, "the rest": 1}, "shares_within_0.3_eV_of_the_conduction_band_bottom_percent": {"Br 4p": 3, "the rest": 97}, "shares_of_the_highest_filled_state_percent": {"Br 4p": 100}, "shares_of_the_lowest_empty_state_percent": {"the rest": 100}}, "ground_state": {"method": "r²SCAN+rVV10", "program": "our DFT code", "energy_above_hull_meV_per_atom": 7, "magnetic_order": "none"}, "notes_on_the_results": {"notes": ["The rest of the states lies in shells that aren't named, such as most elements' outer s, or in no orbital, as between the atoms. At the conduction-band bottom it is so large that the named shells are a poor description. Most metals' empty p shells aren't projected on, so their neighbours' counts and shares take in part of that weight."]}, "run_times": {"this_property": ["Our DFT code, r²SCAN+rVV10 single point with density of states (12 atoms, 100 k-points, 900-point k-mesh for the density of states): 40 s on 16 vCPUs (Intel Xeon)."]}}